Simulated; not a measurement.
{"material": "amorphous Ga₂Zn₂O₅ on monolayer MoS₂", "family": "amorphous insulators on monolayer channels", "design": {"channel": "MoS2", "host": "Ga", "guest": "Zn", "share": 0.5, "nitrogen": 0}, "what": "one cell of amorphous Ga₂Zn₂O₅", "formula": "Ga30Zn30O75", "method": "Quenched from the melt with the learned potential PET-MAD, which also gave the vibrations, and relaxed with its cell in r²SCAN (our DFT code). The gap with vibrations is from one snapshot, so its difference from the gap at rest is noisy. A gap is at Γ. It passes over one filled level for every 20 anions, and up to as many empty ones that are spread over fewer than ten atoms. The optical permittivity is from r²SCAN in VASP.", "check_against_measurements": {"summary": "This method failed its check, against 20 barriers for holes by photoemission on MoS₂ and WS₂ of one or more layers. A change of insulator was 1.31 eV off (root mean square), where 0.5 was allowed and predicting no change gives 1.28. The values were 1.0 eV off, and the worst, one each of TiO₂ and ZnO, 2.5 eV. Three changes of channel on silica were 0.95 eV off, against 0.57. Six conduction edges by internal photoemission were from 0.4 eV too low to 1.4 eV too high. These figures are from before hydrogen was tethered to the anions in the melt. The channel's gap, which the barrier for electrons subtracts, is unchecked, as are the density, the permittivity and the bonds.", "properties": {}}, "caveats": ["By our own rule, a cell is partly crystallised if its cations' strongest Bragg peak is over half a perfect crystal's. Glassy ones have 0.15 to 0.4 of it, and some lie between.", "The hybrid's gaps of these glasses can miss those of real films by about 2 eV either way. Silica's is 9.9 eV against a measured 8.9 (Afanas'ev and Stesmans, 2000)."], "quench_ps": 15.3, "partly_crystallised": false, "density_g_cm3": 5.181, "optical_permittivity_zz": 3.758, "gap_ev": {"r2scan": 1.814, "hse06": 3.016, "dielectric_dependent_pbe0": 3.904, "dielectric_dependent_pbe0_with_vibrations": 3.808}, "cations": {"Ga": {"anions_around": 4.267, "median_bond_angstrom": 1.868}, "Zn": {"anions_around": 3.867, "median_bond_angstrom": 1.969}}, "largest_force_left_ev_angstrom": 0.037, "structure_from_learned_potential": {"lattice_angstrom": [[11.89, 0.0, 0.0], [0.0, 11.89, 0.0], [0.0, 0.0, 11.89]], "sites_fractional": [["O", 0.5814, 0.353, 0.6894], ["Ga", 0.3265, 0.4572, 0.4214], ["O", 0.553, 0.6675, 0.3314], ["O", 0.8171, 0.7886, 0.5928], ["Ga", 0.4361, 0.9332, 0.5198], ["O", 0.7724, 0.0752, 0.9098], ["Ga", 0.3119, 0.5748, 0.6648], ["Ga", 0.8662, 0.2284, 0.2393], ["Zn", 0.2241, 0.2993, 0.1907], ["O", 0.3104, 0.7081, 0.7539], ["Zn", 0.641, 0.3484, 0.4085], ["O", 0.2166, 0.8514, 0.5725], ["O", 0.3703, 0.2951, 0.1165], ["O", 0.794, 0.7279, 0.1139], ["Zn", 0.0185, 0.0402, 0.7973], ["O", 0.9586, 0.3075, 0.9589], ["Zn", 0.402, 0.9332, 0.0514], ["Zn", 0.053, 0.4749, 0.5163], ["Zn", 0.9026, 0.6843, 0.9839], ["O", 0.1747, 0.485, 0.4057], ["Ga", 0.8887, 0.0261, 0.3515], ["O", 0.2164, 0.2124, 0.3318], ["Ga", 0.7493, 0.9925, 0.7798], ["O", 0.177, 0.4505, 0.1537], ["Zn", 0.6514, 0.8116, 0.6319], ["O", 0.9536, 0.8362, 0.9603], ["O", 0.8204, 0.5407, 0.9702], ["O", 0.7553, 0.9671, 0.2822], ["Ga", 0.0749, 0.8118, 0.8691], ["O", 0.0072, 0.6889, 0.7913], ["O", 0.5213, 0.0968, 0.904], ["O", 0.1991, 0.9173, 0.336], ["Ga", 0.5788, 0.3646, 0.8457], ["Zn", 0.0607, 0.313, 0.8243], ["O", 0.3687, 0.5785, 0.5162], ["Zn", 0.1635, 0.2443, 0.4761], ["O", 0.5091, 0.2952, 0.3047], ["Ga", 0.4533, 0.3982, 0.1943], ["Ga", 0.1557, 0.552, 0.2684], ["O", 0.1542, 0.9205, 0.792], ["Ga", 0.4431, 0.1852, 0.4161], ["Zn", 0.2054, 0.9932, 0.4835], ["O", 0.9978, 0.5703, 0.2634], ["Ga", 0.6638, 0.9983, 0.4093], ["Ga", 0.8896, 0.6804, 0.2294], ["Zn", 0.3077, 0.3498, 0.8321], ["O", 0.7781, 0.535, 0.2357], ["O", 0.0909, 0.3327, 0.5876], ["O", 0.4241, 0.8379, 0.9211], ["O", 0.5578, 0.4674, 0.1015], ["O", 0.1432, 0.1069, 0.5755], ["Ga", 0.0558, 0.856, 0.3242], ["O", 0.3665, 0.0602, 0.4681], ["O", 0.9339, 0.3565, 0.1864], ["O", 0.3391, 0.0767, 0.0377], ["Zn", 0.4886, 0.07, 0.7495], ["O", 0.0415, 0.0541, 0.9627], ["Ga", 0.4408, 0.1948, 0.0121], ["Zn", 0.7049, 0.5696, 0.0909], ["Ga", 0.6727, 0.2285, 0.6278], ["Zn", 0.8774, 0.9514, 0.5747], ["Ga", 0.9869, 0.1812, 0.0443], ["O", 0.0039, 0.7846, 0.1927], ["Zn", 0.2319, 0.1591, 0.6931], ["O", 0.3898, 0.1938, 0.6978], ["O", 0.7281, 0.2604, 0.2981], ["O", 0.1885, 0.7662, 0.967], ["O", 0.8922, 0.9633, 0.7304], ["O", 0.9628, 0.9188, 0.4386], ["O", 0.3802, 0.4948, 0.2857], ["O", 0.3679, 0.4387, 0.7048], ["O", 0.5667, 0.522, 0.8509], ["Ga", 0.8131, 0.4653, 0.5589], ["Zn", 0.9641, 0.4469, 0.0523], ["O", 0.5577, 0.6814, 0.5999], ["O", 0.3596, 0.3185, 0.4872], ["Zn", 0.5129, 0.7189, 0.1854], ["O", 0.0068, 0.9894, 0.2326], ["Ga", 0.8163, 0.4654, 0.8347], ["O", 0.4048, 0.8368, 0.1814], ["O", 0.1558, 0.5775, 0.6366], ["O", 0.9592, 0.4463, 0.7717], ["O", 0.7619, 0.5443, 0.708], ["O", 0.626, 0.9247, 0.0508], ["O", 0.5522, 0.0814, 0.3374], ["O", 0.9558, 0.1678, 0.35], ["O", 0.3486, 0.5852, 0.9795], ["O", 0.5892, 0.9082, 0.5097], ["O", 0.5633, 0.2383, 0.5142], ["Zn", 0.735, 0.8718, 0.1562], ["O", 0.9088, 0.4111, 0.4403], ["Zn", 0.838, 0.2181, 0.8663], ["O", 0.0517, 0.7254, 0.4234], ["Ga", 0.3064, 0.8128, 0.2966], ["Ga", 0.4405, 0.3188, 0.6238], ["Zn", 0.1973, 0.51, 0.0079], ["O", 0.801, 0.3107, 0.6084], ["O", 0.6665, 0.8603, 0.7894], ["O", 0.9606, 0.1898, 0.7598], ["Ga", 0.6072, 0.1866, 0.2387], ["O", 0.8598, 0.1359, 0.1168], ["O", 0.1237, 0.192, 0.115], ["O", 0.2007, 0.2213, 0.8433], ["O", 0.4095, 0.9395, 0.6763], ["O", 0.8117, 0.7192, 0.3592], ["Zn", 0.954, 0.2553, 0.6109], ["Ga", 0.2782, 0.864, 0.711], ["Ga", 0.4787, 0.6812, 0.4659], ["O", 0.9246, 0.5872, 0.5635], ["Zn", 0.1976, 0.1161, 0.9788], ["O", 0.5758, 0.682, 0.0386], ["Ga", 0.8994, 0.4555, 0.297], ["Ga", 0.4987, 0.5531, 0.9863], ["Ga", 0.0758, 0.549, 0.7728], ["O", 0.1757, 0.4606, 0.8542], ["O", 0.0402, 0.589, 0.0232], ["O", 0.3921, 0.8072, 0.431], ["Zn", 0.8695, 0.677, 0.7007], ["Ga", 0.3264, 0.7224, 0.9125], ["Zn", 0.1481, 0.7142, 0.5462], ["O", 0.7302, 0.3387, 0.8655], ["Ga", 0.6442, 0.0672, 0.9934], ["O", 0.6547, 0.0944, 0.6992], ["Zn", 0.5973, 0.5555, 0.6904], ["Zn", 0.9808, 0.9401, 0.081], ["Zn", 0.1027, 0.1178, 0.2672], ["O", 0.6788, 0.487, 0.4792], ["Ga", 0.9056, 0.7237, 0.4782], ["Zn", 0.5879, 0.8162, 0.9277], ["O", 0.4494, 0.3199, 0.912], ["Zn", 0.122, 0.7127, 0.1049], ["Zn", 0.6943, 0.6011, 0.3624], ["O", 0.5866, 0.1762, 0.0903], ["O", 0.787, 0.0559, 0.4825], ["O", 0.2205, 0.6918, 0.2388]]}, "structure_after_r2scan": {"lattice_angstrom": [[11.906, -0.095, 0.101], [-0.095, 11.792, 0.091], [0.101, 0.091, 11.994]], "sites_fractional": [["O", 0.579, 0.357, 0.6916], ["Ga", 0.3284, 0.4596, 0.4203], ["O", 0.5585, 0.6749, 0.3317], ["O", 0.8173, 0.7882, 0.593], ["Ga", 0.4345, 0.9333, 0.5225], ["O", 0.7686, 0.0758, 0.9082], ["Ga", 0.3121, 0.5764, 0.6621], ["Ga", 0.8649, 0.2255, 0.2375], ["Zn", 0.2224, 0.2999, 0.1906], ["O", 0.3089, 0.7092, 0.7514], ["Zn", 0.6455, 0.3486, 0.4061], ["O", 0.2174, 0.8538, 0.5704], ["O", 0.3714, 0.2919, 0.121], ["O", 0.7975, 0.7273, 0.1161], ["Zn", 0.0152, 0.04, 0.7999], ["O", 0.9561, 0.3058, 0.9603], ["Zn", 0.4003, 0.9323, 0.0471], ["Zn", 0.0515, 0.4784, 0.5114], ["Zn", 0.9027, 0.6835, 0.9854], ["O", 0.1771, 0.4857, 0.4037], ["Ga", 0.8877, 0.0208, 0.3512], ["O", 0.2125, 0.2127, 0.3317], ["Ga", 0.7457, 0.9949, 0.7795], ["O", 0.186, 0.4542, 0.1546], ["Zn", 0.651, 0.8097, 0.6344], ["O", 0.9556, 0.8356, 0.9591], ["O", 0.8186, 0.5399, 0.9699], ["O", 0.7542, 0.9626, 0.2847], ["Ga", 0.0757, 0.8097, 0.8678], ["O", 0.0085, 0.689, 0.789], ["O", 0.5169, 0.0895, 0.9097], ["O", 0.2013, 0.9205, 0.335], ["Ga", 0.5768, 0.3652, 0.8477], ["Zn", 0.0614, 0.3139, 0.8282], ["O", 0.368, 0.5811, 0.5141], ["Zn", 0.1611, 0.2469, 0.475], ["O", 0.5109, 0.2942, 0.3054], ["Ga", 0.4538, 0.3967, 0.1957], ["Ga", 0.1569, 0.5533, 0.2676], ["O", 0.1517, 0.9232, 0.7894], ["Ga", 0.4469, 0.1875, 0.4198], ["Zn", 0.2065, 0.9978, 0.4805], ["O", 0.9998, 0.5691, 0.2635], ["Ga", 0.6633, 0.9957, 0.4109], ["Ga", 0.8927, 0.6793, 0.2287], ["Zn", 0.308, 0.3491, 0.8317], ["O", 0.7788, 0.5332, 0.2371], ["O", 0.0899, 0.3364, 0.584], ["O", 0.4278, 0.8344, 0.9232], ["O", 0.5591, 0.4626, 0.0981], ["O", 0.1431, 0.1079, 0.5749], ["Ga", 0.0596, 0.8554, 0.3216], ["O", 0.3676, 0.0617, 0.4704], ["O", 0.9336, 0.3565, 0.1856], ["O", 0.3325, 0.0746, 0.0405], ["Zn", 0.4854, 0.0699, 0.7546], ["O", 0.0399, 0.0531, 0.9638], ["Ga", 0.4382, 0.1921, 0.016], ["Zn", 0.7036, 0.5669, 0.0944], ["Ga", 0.6696, 0.2335, 0.6313], ["Zn", 0.8766, 0.9527, 0.5756], ["Ga", 0.9849, 0.1783, 0.0449], ["O", 0.0101, 0.7843, 0.1897], ["Zn", 0.2304, 0.1575, 0.6924], ["O", 0.3886, 0.1938, 0.6991], ["O", 0.7276, 0.2607, 0.2954], ["O", 0.1901, 0.7643, 0.9622], ["O", 0.8888, 0.968, 0.7292], ["O", 0.9604, 0.911, 0.438], ["O", 0.389, 0.4975, 0.2868], ["O", 0.3684, 0.4406, 0.7038], ["O", 0.5668, 0.5231, 0.852], ["Ga", 0.8131, 0.4677, 0.558], ["Zn", 0.9554, 0.4465, 0.0489], ["O", 0.5573, 0.6785, 0.599], ["O", 0.3609, 0.32, 0.4875], ["Zn", 0.5139, 0.7226, 0.1861], ["O", 0.0063, 0.9873, 0.2329], ["Ga", 0.8136, 0.4677, 0.8337], ["O", 0.4086, 0.8417, 0.1825], ["O", 0.157, 0.5781, 0.6355], ["O", 0.9571, 0.4466, 0.7728], ["O", 0.7616, 0.5458, 0.7073], ["O", 0.6301, 0.9206, 0.0523], ["O", 0.5542, 0.081, 0.3423], ["O", 0.9532, 0.1652, 0.3464], ["O", 0.349, 0.5816, 0.9745], ["O", 0.5868, 0.9061, 0.5135], ["O", 0.5644, 0.2421, 0.5168], ["Zn", 0.736, 0.8705, 0.1584], ["O", 0.9074, 0.4113, 0.4399], ["Zn", 0.8371, 0.2202, 0.8674], ["O", 0.0565, 0.7236, 0.4202], ["Ga", 0.3088, 0.8164, 0.297], ["Ga", 0.4394, 0.3207, 0.6234], ["Zn", 0.194, 0.5083, 0.006], ["O", 0.8007, 0.3137, 0.6135], ["O", 0.6651, 0.8595, 0.7891], ["O", 0.9621, 0.192, 0.7633], ["Ga", 0.6066, 0.1854, 0.2385], ["O", 0.8559, 0.1327, 0.1174], ["O", 0.1212, 0.1933, 0.1136], ["O", 0.1994, 0.2199, 0.8417], ["O", 0.4074, 0.9408, 0.6776], ["O", 0.8176, 0.7185, 0.3584], ["Zn", 0.9533, 0.2601, 0.6171], ["Ga", 0.2738, 0.8655, 0.7086], ["Ga", 0.4818, 0.6849, 0.4651], ["O", 0.9262, 0.5895, 0.5612], ["Zn", 0.1956, 0.1173, 0.9784], ["O", 0.5773, 0.6802, 0.0419], ["Ga", 0.8989, 0.4531, 0.2967], ["Ga", 0.4989, 0.5532, 0.9873], ["Ga", 0.0758, 0.5485, 0.7701], ["O", 0.1728, 0.4592, 0.8536], ["O", 0.0399, 0.5876, 0.0239], ["O", 0.393, 0.8092, 0.4301], ["Zn", 0.8731, 0.677, 0.6982], ["Ga", 0.3281, 0.7202, 0.9076], ["Zn", 0.1518, 0.7141, 0.5409], ["O", 0.7273, 0.3386, 0.8664], ["Ga", 0.6421, 0.0654, 0.9954], ["O", 0.6509, 0.0968, 0.7015], ["Zn", 0.5966, 0.5507, 0.6887], ["Zn", 0.9843, 0.9345, 0.0823], ["Zn", 0.1005, 0.1188, 0.2664], ["O", 0.6796, 0.4869, 0.4797], ["Ga", 0.909, 0.7309, 0.4764], ["Zn", 0.5908, 0.8146, 0.9301], ["O", 0.4466, 0.3156, 0.9123], ["Zn", 0.127, 0.711, 0.1028], ["Zn", 0.6962, 0.6032, 0.3628], ["O", 0.5832, 0.1723, 0.0923], ["O", 0.7875, 0.0518, 0.4812], ["O", 0.2231, 0.6949, 0.2374]]}, "run_times": ["r²SCAN and HSE06 on the channel in our DFT code, 2 runs (3 to 12 atoms): 8 to 30 s each on 16 vCPUs (AMD EPYC, Intel Xeon).", "melt, quench and vibrations of the glass with PET-MAD, 6 runs (135 atoms): 3,164 to 4,138 s each on 4 vCPUs (AMD EPYC).", "r²SCAN relaxation of the glass in our DFT code, 6 runs (135 atoms): 243 to 547 s each on 16 vCPUs (AMD EPYC, Intel Xeon).", "levels of the glass in our DFT code, once with HSE06 and twice with dielectric-dependent PBE0, 6 runs (135 atoms): 527 to 1,126 s each on 16 vCPUs (AMD EPYC, Intel Xeon).", "melt and quench of the film with PET-MAD, 16 runs (156 atoms): 2,494 to 3,147 s each on 4 vCPUs (AMD EPYC, Intel Xeon).", "relaxation of the sheet on the film with PET-MAD and D3, 16 runs (192 atoms): 494 to 1,355 s each on 4 vCPUs (AMD EPYC, Intel Xeon).", "r²SCAN+rVV10 relaxation of the stack in our DFT code, 16 runs (192 atoms): 72 to 145 s each on 16 vCPUs (AMD EPYC, Intel Xeon)."]}